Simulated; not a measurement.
{"formula": "NiNb3(PO4)6", "space_group": "P1", "property": "magnetic ordering temperature, exchange couplings and magnons", "method": {"name": "r²SCAN+U (U = 2.4 eV on Ni) fit to collinear orders' energies, with a classical Monte Carlo", "program": "The DFT code and UppASD 6.0.2", "known_error": "On oxides and fluorides with a U it was mostly too low, and came within a quarter of the measured ordering temperature for 7 of 9 in our first test but only 1 of 11 in a second, where it gave 0.1 to 2 times the measured one, and it was far too high for a ferromagnetic iodide."}, "notes": ["These values belong to the calculated collinear order, which may well not be the real one, and another order would have others.", "The couplings are from the energies of collinear orders, with the relaxed crystal held. 14 runs were made, in cells of up to 68 atoms. The k-meshes have 24 points.", "The Curie–Weiss temperature is much rougher than an ordering temperature, and can have the wrong sign where couplings compete.", "With the same couplings, quantum spins S would have mean-field and Curie–Weiss temperatures (S + 1)/S times as large as these classical ones.", "With a U the couplings and magnons may still be too strong. Classical spins order too low, which can hide that in the temperature.", "The remaining notes are on the crystal's structure and ground state.", "In our tests on oxides, the gap in r²SCAN with a U missed measured ones by 0.5 eV on average, and was about as often too wide as too narrow.", "r²SCAN+U can choose the wrong magnetic order, or give one to a crystal that really has none.", "With a U, an order of the d orbitals can distort a crystal far more than it really does."], "caution": "Some of these results are doubtful; see the notes after them.", "structure": {"cell": {"a": 8.495, "b": 8.541, "c": 8.846, "alpha": 61.44, "beta": 89.73, "gamma": 60.43}, "sites": [["Ni", "1a", 0, 0, 0], ["Nb", "1a", 0.2113, 0.5693, 0.645], ["Nb", "1a", 0.4933, 0.0089, 0.4874], ["Nb", "1a", 0.7068, 0.5782, 0.1316], ["P", "1a", 0.1033, 0.0702, 0.2999], ["P", "1a", 0.3087, 0.07, 0.8205], ["P", "1a", 0.373, 0.5144, 0.3063], ["P", "1a", 0.6125, 0.5014, 0.8136], ["P", "1a", 0.8243, 0.8029, 0.3036], ["P", "1a", 0.8824, 0.8064, 0.8145], ["O", "1a", 0.0707, 0.669, 0.7883], ["O", "1a", 0.1199, 0.0479, 0.1401], ["O", "1a", 0.1361, 0.8725, 0.4735], ["O", "1a", 0.1486, 0.0383, 0.8392], ["O", "1a", 0.1965, 0.682, 0.1516], ["O", "1a", 0.2575, 0.2845, 0.7946], ["O", "1a", 0.2603, 0.1006, 0.337], ["O", "1a", 0.3512, 0.4968, 0.4858], ["O", "1a", 0.3524, 0.0823, 0.6469], ["O", "1a", 0.4413, 0.2932, 0.3397], ["O", "1a", 0.4446, 0.4808, 0.7864], ["O", "1a", 0.4932, 0.8901, 0.9791], ["O", "1a", 0.5435, 0.5367, 0.2787], ["O", "1a", 0.5571, 0.7171, 0.6418], ["O", "1a", 0.5988, 0.5355, 0.9715], ["O", "1a", 0.6358, 0.9267, 0.3354], ["O", "1a", 0.7238, 0.9265, 0.6409], ["O", "1a", 0.7997, 0.323, 0.8406], ["O", "1a", 0.8134, 0.6493, 0.2657], ["O", "1a", 0.8418, 0.9718, 0.1501], ["O", "1a", 0.8549, 0.6417, 0.9682], ["O", "1a", 0.8743, 0.9679, 0.8453], ["O", "1a", 0.913, 0.2703, 0.2651], ["O", "1a", 0.9825, 0.659, 0.4823]], "relaxed_in": "r²SCAN+U (U = 2.4 eV on Ni)", "starting_structure": "a calculated one from the Materials Project"}, "values": {"curie_temperature_K": null}, "ground_state": {"method": "r²SCAN+U", "program": "dft", "energy_above_hull_meV_per_atom": 12, "magnetic_order": "ferromagnetic", "kind_of_order_is_decided_in_this_method": false}, "notes_on_the_results": {"notes": ["The fit is too poor for any of the figures below to be given as a value. Such a misfit comes from couplings of more than two spins, from orbitals that are filled differently in different orders, or from longer couplings than could be fitted.", "They are fitted to E = −Σ J e·e over pairs of unit vectors, so a positive J favours parallel spins. There are 6 couplings, out to 9.0 Å, which take in those of longer bonds. Of the couplings, 4 are too small to tell from none, and taken as none. The fit misses the energies by 0.19 meV per spin, where those energies span 1.0 meV per spin. The spins are Ni 1.0 μB, by the orders' net moments.", "The chief couplings in meV, each with the first atom's number of such neighbours: Ni–Ni +0.19 (2 at 8.89 Å), +0.18 (2 at 8.96 Å).", "All of one atom's couplings add up to: Ni +0.75 meV.", "In the model this order is stable against every small turn, so no spiral, canting or other order lies lower.", "In a classical Monte Carlo (UppASD) it orders at 1.2 K, against 2.9 K in mean field. In one direction its order has next to no stiffness, since its layers or chains are hardly coupled or since couplings cancel, and a lone layer or chain of such spins never quite orders. So the Monte Carlo's figure is only an estimate: the temperature at which the order spreads across the finite sample that was simulated, or across one of its layers. Whether and where the real crystal orders would depend on its anisotropy and on quantum fluctuations, which are left out. The Curie–Weiss temperature is +2.9 K.", "Magnons, by UppASD's linear spin-wave theory without anisotropy: their band is 3.0 meV wide, and the long waves depend too much on distant couplings to be settled.", "The remaining notes are on the crystal's structure and ground state.", "The crystal's relaxation began in space group R3 with 34 atoms in the primitive cell, and didn't keep that symmetry.", "The magnetic order is undecided, since the lowest states are too close to rank with confidence. The spins lie 8.5 Å or more apart and hardly couple, so they would be paramagnetic at all but the lowest temperatures."]}, "run_times": {"this_property": ["r²SCAN+U single point, 14 runs (68 atoms, 24 k-points, spin-polarised): 76 s to 2.4 min each on 16 vCPUs (AMD EPYC), summing to 21 min.", "UppASD, classical Heisenberg Monte Carlo temperature scan with the model's ground state and spin waves (1 spin and 2 couplings per cell, supercells of some thousands of spins): 20 s on 16 vCPUs (AMD EPYC).", "Together these used 5.8 vCPU-hours."]}}